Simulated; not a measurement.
{"formula": "TiPO4", "space_group": "Cmcm", "property": "dielectric response", "method": {"name": "r²SCAN+U (U = 1.4 eV on Ti) finite displacements for the vibrations and the Born charges, by forces and Berry phases, and HSE06 perturbation theory for the electronic permittivity, at 0 K, in its magnetic order and averaged over that order's domains", "program": "dft", "known_error": "In our tests of this method on magnetic insulators in which HSE06 gave a value, most of them with a U, the electronic permittivity was typically 5% from the measured one (12 crystals, whose mean errors reached 10%), and the static one typically 7% (15, many measured at room temperature, whose mean errors reached 21%)."}, "notes": ["Perturbation theory here doesn't take r²SCAN with spin, so the electronic permittivity is HSE06's, on the same structure.", "The indices and the reflectance, at normal incidence, hold well below the gap and above the vibrations, and the polarisability is by Clausius and Mossotti's relation. A single permittivity is a mean over directions, and the single index and the reflectance follow from the mean electronic permittivity. The principal indices are listed lowest first, and the birefringence is their spread.", "Tensors have x along a and y in the plane of a and b, and a Born tensor is that of the atom at its site's listed position, with a row for each direction of the field. An element's sites are numbered in the structure's order.", "The listed frequencies are harmonic, at Γ and transverse, with each degenerate set given once. Stability away from Γ wasn't calculated.", "The remaining notes are on the crystal's structure and ground state.", "r²SCAN+U can choose the wrong magnetic order, or give one to a crystal that really has none.", "A U can give moments to a compound with one d electron that really has none, as it does the metal SrVO₃, and VO₂, whose ions really pair."], "values": {"static_permittivity": 8.88, "electronic_permittivity": 3.3, "ionic_permittivity": 5.59, "refractive_index": 1.82, "principal_refractive_indices": [1.766, 1.818, 1.861], "birefringence": 0.095, "reflectance_below_the_gap": 0.084, "electronic_polarisability_Å3_per_formula_unit": 7.0, "static_permittivity_tensor": [[8.87, 0, 0], [0, 9.25, 0], [0, 0, 8.53]], "electronic_permittivity_tensor": [[3.12, 0, 0], [0, 3.46, 0], [0, 0, 3.31]], "born_charges_e": [{"site": "Ti", "mean": 3.78, "tensor": [[3.06, 0, 0], [0, 4.54, -0.45], [0, 0.89, 3.74]]}, {"site": "P", "mean": 4.19, "tensor": [[4.52, 0, 0], [0, 4.45, 0], [0, 0, 3.59]]}, {"site": "O1", "mean": -1.97, "tensor": [[-1.15, 0, 0], [0, -2.87, -0.85], [0, -1.09, -1.87]]}, {"site": "O2", "mean": -2.02, "tensor": [[-2.64, -0.78, 0], [-0.98, -1.62, 0], [0, 0, -1.79]]}], "infrared_active_frequencies_cm-1": [183, 193, 239, 316, 319, 396, 409, 478, 545, 552, 657, 939, 945, 1044, 1048], "permittivity_that_each_adds": [0.36, 0.28, 0.38, 1.23, 0.62, 0.18, 0.71, 0.77, 0.0, 0.03, 0.08, 0.38, 0.1, 0.26, 0.21], "other_optical_frequencies_cm-1": [171, 210, 222, 243, 267, 293, 334, 423, 448, 449, 479, 536, 554, 661, 950, 955, 1045, 1136], "highest_polar_longitudinal_frequency_cm-1": 1205}, "measured": ["The measured highest Raman-active phonon that isn't an LO mode is 1138 cm⁻¹, the highest of the Raman-active modes, at room temperature, by Raman scattering, on a single crystal (Wulferding et al., arXiv:1311.6538, 2013).", "A measured frequency includes anharmonicity, which a harmonic one leaves out, and a mode that the measurement doesn't see can lie higher.", "Measured: highest zone-centre phonon 1138 cm⁻¹ (single crystal, 295 K, Raman scattering)."], "structure": {"cell": {"a": 5.305, "b": 7.932, "c": 6.434}, "sites": [["Ti", "4a", 0, 0, 0], ["P", "4c", 0, 0.3496, 0.25], ["O", "8f", 0, 0.2423, 0.0541], ["O", "8g", 0.2411, 0.4617, 0.25]], "relaxed_in": "r²SCAN+U (U = 1.4 eV on Ti)", "starting_structure": "a measured one from the Crystallography Open Database"}, "ground_state": {"method": "r²SCAN+U", "program": "dft", "energy_above_hull_meV_per_atom": 0, "magnetic_order": "antiferromagnetic"}, "notes_on_the_results": {"notes": ["Of the 5.59 that the ions add to the mean permittivity, 1.23 comes from the vibration at 316 cm⁻¹ (kinetic energy 52% O and 48% Ti), 0.77 from that at 478 cm⁻¹ (81% O and 19% Ti) and 0.71 from that at 409 cm⁻¹ (63% O and 37% Ti). The lowest vibration that adds 0.1 or more is at 183 cm⁻¹ (53% O and 46% Ti), and adds 0.36. The polar vibrations' mean frequency, weighted by what each adds and taken over inverse squares, is 324 cm⁻¹.", "The lowest optical vibration's kinetic energy is 69% O and 31% P, and the highest one's 59% O and 41% P.", "The structure's symmetry forbids piezoelectricity.", "For comparison, the crystal was relaxed again and calculated wholly in PBEsol, with a U of 4 eV on Ti. Its volume there is 0.8% larger. That gives a mean electronic permittivity of 3.54 and a static one of 9.04, with the lowest vibration at 164 cm⁻¹. That relaxation, and any run in PBEsol with phonons or Berry phases, count in this record's times, but not in its values."]}, "run_times": {"this_property": ["r²SCAN+U finite-difference Γ-point phonons with their ground state (24 atoms, 60 k-points, spin-polarised): 14 min on 16 vCPUs (AMD EPYC).", "r²SCAN+U single point with Berry-phase polarisation, 22 runs (24 atoms, 120 k-points, spin-polarised): 54 s to 2.5 min each on 16 vCPUs (AMD EPYC), summing to 45 min.", "HSE06 single point (24 atoms, 16 k-points, spin-polarised): 2.7 min on 16 vCPUs (AMD EPYC).", "HSE06 DFPT permittivity and Born charges with their ground state (24 atoms, 16 k-points, spin-polarised): 10 min on 32 vCPUs (AMD EPYC).", "PBEsol+U single point, 4 runs (24 atoms, spin-polarised): from 11 s (36 k-points) to 12 s (24 k-points, light settings) on 4 vCPUs (AMD EPYC), summing to 45 s.", "PBEsol+U single point (24 atoms, 144 k-points, spin-polarised): 11 s on 16 vCPUs (AMD EPYC).", "PBEsol+U search for the lowest filling of the orbitals, 2 runs (24 atoms, 12 k-points, spin-polarised, light settings): 6 to 41 s each on 4 vCPUs (AMD EPYC).", "PBEsol+U relaxation (24 atoms, 36 k-points, spin-polarised, 7 steps): 16 s on 16 vCPUs (AMD EPYC).", "PBEsol+U single point with band energies, 3 runs (24 atoms, 144 k-points, spin-polarised): from 13 s (bands at 17 k-points) to 23 s (bands at 95 k-points) on 16 vCPUs (AMD EPYC), summing to 55 s.", "PBEsol+U DFPT Γ-point phonons, permittivity and Born charges with their ground state (24 atoms, 36 k-points, spin-polarised): 13 min on 16 vCPUs (AMD EPYC).", "Together these used 26 vCPU-hours."]}}